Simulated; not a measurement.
{"formula": "Ag2WO4", "space_group": "Fd-3m", "property": "an insulator's gap by self-consistent GW, with excitons in the screening", "method": {"name": "QSGW with the vertex, starting from the crystal as relaxed in r²SCAN", "program": "VASP 6.6.1; our DFT code", "as_run": ["QSGW with the vertex, by VASP on top of our DFT code's G₀W₀, on the structure that r²SCAN relaxed in our DFT code, without spin–orbit coupling or phonons. Starting from HSE06, the levels and orbitals are iterated in both G and the screening, first plainly and then with the attraction between electrons and holes in the screening."], "by_quantity": ["band gap, least direct gap: QSGW with the vertex"], "in_general": "Quasiparticle self-consistent GW, with a vertex that adds the attraction between electrons and holes to its screening, and so removes most of plain QSGW's excess. A like method missed measured gaps by 0.3 eV on average over 101 crystals (Großmann and colleagues, 2025). Spin–orbit coupling and phonons, which both narrow gaps, are left out. Our DFT code calculates the first step and VASP the further cycles. Our own scripts extrapolate the first step in plane waves and k-points, add the cycles' change, corrected for their coarse mesh, and interpolate onto denser bands.", "caveats": ["The vertex's step is from 8 k-points, with 52 filled bands and 24 empty ones. The numerical error is about ±0.30 eV, its largest part from the vertex's bands and cycles."]}, "notes": ["QSGW with the vertex, by VASP on top of our DFT code's G₀W₀, on the structure that r²SCAN relaxed in our DFT code, without spin–orbit coupling or phonons. Starting from HSE06, the levels and orbitals are iterated in both G and the screening, first plainly and then with the attraction between electrons and holes in the screening.", "The attraction between electrons and holes makes the electrons screen more strongly, and that is what narrows the gap."], "structure": {"origin_choice": 2, "cell": {"a": 9.345}, "sites": [["Ag", "16c", 0, 0, 0], ["W", "8b", 0.375, 0.375, 0.375], ["O", "32e", 0.2646, 0.2646, 0.2646]], "relaxed_in": "r²SCAN", "starting_structure": "a calculated one from the Open Quantum Materials Database"}, "values": {"band_gap_by_QSGW_with_the_vertex_in_eV": 4.38, "least_direct_gap_by_QSGW_with_the_vertex_in_eV": 4.38}, "notes_on_the_results": {"notes": ["Band gap by QSGW with the vertex: 4.38 eV, direct, at Γ.", "Between the two edge states HSE06 gives a gap of 3.31 eV, one step of GW from it gives 3.95, QSGW gives 4.75 and QSGW with the vertex gives 4.38.", "Spin–orbit coupling narrows r²SCAN's gap by 0.08 eV, which isn't included."], "on_the_method": {"uncertainty_of_the_calculation": {"band gap": "0.3 eV"}}}, "run_times": {"this_calculation": ["Our DFT code, G₀W₀@HSE06 quasiparticle energies with their ground state, 2 runs (14 atoms, 539 bands, 100 eV screening cutoff): 75 s (16 k-points) and 93 s (3×3×3 k-mesh) on 4 vCPUs (AMD EPYC).", "Our DFT code, G₀W₀@r²SCAN quasiparticle energies with their ground state, 3 runs (14 atoms, 4 k-points): from 10 s (539 bands, 100 eV screening cutoff) to 37 s (1,072 bands, 165 eV screening cutoff) on 4 vCPUs (AMD EPYC), summing to 65 s.", "Our DFT code, G₀W₀@r²SCAN quasiparticle energies with their ground state (14 atoms, 4 k-points, 2,032 bands, 260 eV screening cutoff): 35 s on 16 vCPUs (Intel Xeon).", "Our DFT code, r²SCAN single point with band energies (14 atoms, 4×4×4 k-mesh, bands at 4 k-points): 9 s on 4 vCPUs (AMD EPYC).", "Our DFT code, r²SCAN+SOC single point with band energies (14 atoms, 4×4×4 k-mesh, with a search for the band edges over many further k-points): 7 s on 16 vCPUs (AMD EPYC)."]}}